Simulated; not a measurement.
{"formula": "Rb3BiO3", "space_group": "P2_13", "property": "lattice thermal conductivity", "of": {"temperature_K": 600}, "method": {"name": "the phonons' Boltzmann equation with three-phonon, four-phonon and isotope scattering, and wave-like tunnelling between branches, on forces from r²SCAN", "program": "The DFT code, phono3py 4.13 and FourPhonon 1.3, with our own scripts for the force constants", "known_error": "In our tests near 300 K, some in PBEsol, crystals that were too anharmonic for this method or had imaginary modes came out at 0.3 to 4 times the measured value."}, "notes": ["The crystal is taken as perfectly ordered, and any mixing of its elements on one kind of site, as in a solid solution, would usually lower the conductivity, and greatly if their masses differ widely.", "An element's sites are numbered in the order in which the structure lists them.", "Wavevectors q are in the reciprocal axes of the conventional cell.", "The vibrations are calculated without spin–orbit coupling, which can shift them with such heavy atoms."], "caution": "Some of these results are doubtful; see the notes after them.", "values": {"conductivity_W_per_m_K": null}, "structure": {"cell": {"a": 8.784}, "sites": [["Rb", "4a", 0.0238, 0.0238, 0.0238], ["Rb", "4a", 0.2856, 0.2856, 0.2856], ["Rb", "4a", 0.7906, 0.7906, 0.7906], ["Bi", "4a", 0.5161, 0.5161, 0.5161], ["O", "12b", 0.0042, 0.214, 0.4405]], "relaxed_in": "r²SCAN", "starting_structure": "a calculated one from the Materials Project"}, "ground_state": {"method": "r²SCAN", "program": "dft", "energy_above_hull_meV_per_atom": 0, "magnetic_order": "none"}, "notes_on_the_results": {"notes": ["The conductivity isn't settled, since in displacements as large as thermal motion's at 600 K the cubic forces are 35.5% of the harmonic ones, and we trust force constants of the lattice at rest only up to 30%. The fitted force constants give no imaginary phonon.", "Its phonons' widths are on average 13.9% of their frequencies, where we trust this perturbation theory only up to 8%. Without four-phonon scattering, whose calculated rates are unsure once they are so high, the mean width would be 8.0%. The solution itself came to 0.47 W/(m K), as a mean over directions. That and the figures below may be far off, and count as no values. In our tests, crystals that were too anharmonic mostly came out at 0.4 to 0.9 times their measured conductivities, but CuI at 4 times. The force constants were fitted to the forces in 50 randomly displaced supercells, with Born charges found by perturbation theory with r²SCAN.", "The heat capacity is 1.66 MJ/(m³ K). In displacements as large as classical thermal motion's, the cubic forces are 36% of the harmonic ones. The strongest bonds set that figure, which says little of a loosely held atom. Over all the modes, most of which carry little heat, the phonons' widths are on average 13.9% of their frequencies, and would be 8.0% without four-phonon scattering. Four-phonon collisions make 28% of the scattering of those that carry the heat.", "Half of the heat is carried by phonons below 21 cm⁻¹, and nine tenths below 52, in a spectrum that reaches 608 and whose widest gap runs from 302 to 518. Half is carried by free paths of over 8.4 nm, in modes that hold 0.61% of the heat capacity. Half is carried by phonons that are faster than 1.3 km/s, and half by those that live longer than 4.4 ps. These medians follow whichever modes still carry the heat, so more scattering can raise them.", "By frequency, in steps of 20 cm⁻¹ from zero, the shares of the heat are 47, 40, 4, 2, 2 and 1%, with 4% above 120. By branch, counted from the lowest at each wavevector, the first 6 carry 26, 28, 25, 5, 3 and 1%, and the other 78 together 11%.", "These are the 8 modes with the largest shares of the heat on this mesh of 125 wavevectors, each with its number of equivalent wavevectors, its frequency, speed and lifetime, and their joint share: branch 3 at q = (1/5, 0, 0), ×6, 17 cm⁻¹, 2.1 km/s, 8.3 ps, 9.7%; branch 3 at q = (1/5, 1/5, 0), ×12, 25 cm⁻¹, 2.1 km/s, 4.5 ps, 8.9%; branch 2 at q = (1/5, 0, 0), ×6, 11 cm⁻¹, 1.4 km/s, 16 ps, 8.6%; branch 1 at q = (1/5, 0, 0), ×6, 10 cm⁻¹, 1.4 km/s, 18 ps, 8.6%; branch 2 at q = (1/5, 1/5, 0), ×12, 15 cm⁻¹, 1.3 km/s, 10 ps, 7.3%; branch 1 at q = (1/5, 1/5, 0), ×12, 12 cm⁻¹, 1.2 km/s, 8.6 ps, 5.2%; branch 2 at q = (1/5, 1/5, 1/5), ×8, 17 cm⁻¹, 1.3 km/s, 6.7 ps, 3.1%; branch 3 at q = (1/5, 1/5, 1/5), ×8, 30 cm⁻¹, 1.7 km/s, 3.9 ps, 3.0%. The modes nearest Γ also stand for the longer waves that the mesh misses, so their shares, and those of the lowest frequencies, depend on the mesh. The four-phonon rates are sampled at random, so the lifetime and share of a mode that is scattered mostly that way can be far off.", "It would be 20% higher without four-phonon scattering, the same with one isotope of each element, and the same by relaxation times. Tunnelling between modes gives 55% of it, or 0.26 W/(m K), which is left out of the shares of the heat above. Our own correction for the longest sound waves, which phono3py's mesh samples poorly, gives 9% of the conductivity. In grains of 100 nm, whose walls scatter every phonon, it is 0.45 W/(m K), or 96% as much. That includes 0.26 W/(m K) of tunnelling, which was calculated again with the walls' scattering added to the modes' widths. Of the heat in those grains, tunnelling aside, half is carried below 22 cm⁻¹ and nine tenths below 65, and the lowest three branches carry 77%. Tunnelling isn't calculated again for the mean values without four-phonon scattering and with one isotope of each element, but is held at 0.26 W/(m K).", "By the fitted force constants, the lowest optical mode at Γ is 39 cm⁻¹, with 50% of its kinetic energy on Bi and 41% on Rb (26% on Rb1); and the lowest mode of the waves that double the cell, at X, is 25 cm⁻¹, moving the atoms mostly across the wavevector, with 47% of its kinetic energy on Rb (19% on Rb1 and 14% on Rb3) and 45% on Bi. Under 40 cm⁻¹ the fit can be off by tens of cm⁻¹, and can hide a weak instability. A mode can be low because its atoms are heavy, so these shares needn't show which atom is held most loosely.", "At 600 K its phonons are strongly damped. Heat then also shifts their frequencies, which is left out, and can change the value by a third or more.", "A separate calculation of its harmonic spectrum, by frozen waves, found no imaginary mode at its own wavevectors.", "The remaining notes are on the crystal's structure and ground state.", "Learned potentials relaxed some other structures of this formula and put them higher, and DFT didn't calculate them, so one may still be lower.", "Without spin–orbit coupling, a wide gap in r²SCAN of an oxide of Bi is typically within about 10% of the measured edge of absorption."]}, "run_times": {"this_property": ["Drawing of randomly displaced supercells: 3 s on 4 vCPUs (AMD EPYC).", "r²SCAN single point, 52 runs: from 8 s (112 atoms, 1 k-point) to 56 s (140 atoms, 4 k-points) on 16 vCPUs (AMD EPYC), summing to 19 min.", "r²SCAN single point, 2 runs (84 atoms, 1 k-point): 18 to 20 s each on 4 vCPUs (AMD EPYC).", "r²SCAN DFPT permittivity and Born charges with their ground state (28 atoms, 3×3×3 k-mesh, further k-points of its own for the field's response): 26 s on 16 vCPUs (AMD EPYC).", "phono3py and FourPhonon, phonon Boltzmann transport with three-phonon scattering and randomly sampled four-phonon processes, after a fit of force constants to given forces (28 atoms, 125 three-phonon q-points): 2.1 min on 16 vCPUs (AMD EPYC).", "Together these used 5.7 vCPU-hours."]}}